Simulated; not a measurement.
{"formula": "TaMo2Se6", "space_group": "C2/m", "property": "orbital make-up of the electronic states", "method": {"name": "r²SCAN+rVV10, with Löwdin's projections of the states", "program": "our DFT code", "known_error": "In our tests on 61 crystals, our DFT code and VASP agreed within 0.05 eV on a centre and 1 point on a share nine times in ten, but another choice of orbitals often changes a share by 10 to 60% of itself, and typically moves a centre by 0.1 eV, or by 0.3 for an early metal's d and 0.7 for a metal's p."}, "notes": ["Our DFT code projects the states on free atoms' orbitals, made orthogonal by Löwdin's method, and our own script averages over energy, so counts and shares are approximate.", "A shell's centre is the mean energy of the middle 80% of its filled states, over all its element's atoms, and its marks are the means around their 10% and 90% points. Its count includes its share of the bonds, so a formally empty shell has one too.", "Energies are from the Fermi level, and states are counted down to −17 eV. A shell may have gaps between its marks, so its centre is a mean and needn't be a level. Weight in a distant band can pull a mark far out, and the centre too.", "Densities of states are of both spins, and are converged to about 5%, except beside narrow peaks and in dips. Those at the Fermi level are averaged over about 0.1 eV, so beside a steep edge they take in its tail.", "The rest of the states lies in shells that aren't named, such as most elements' outer s, or in no orbital, as between the atoms. Most metals' empty p shells aren't projected on, so their neighbours' counts and shares take in part of that weight.", "These states are calculated without spin–orbit coupling, which would split Se 4p and Ta 5d."], "structure": {"cell": {"a": 16.499, "b": 3.373, "c": 7.627, "beta": 111.48}, "sites": [["Ta", "2a", 0, 0, 0], ["Mo", "4i", 0.3152, 0, 0.622], ["Se", "4i", 0.1668, 0, 0.1012], ["Se", "4i", 0.1618, 0, 0.6013], ["Se", "4i", 0.4926, 0, 0.7419]], "relaxed_in": "r²SCAN+rVV10", "starting_structure": "a calculated one from the Alexandria database"}, "values": {"filled_shells": {"Ta 5d": {"electrons_per_atom": 3.7, "centre_eV": null, "lower_mark_eV": null, "upper_mark_eV": -1.3}, "Mo 4d": {"electrons_per_atom": 5.2, "centre_eV": -3.14, "lower_mark_eV": null, "upper_mark_eV": -1.0}, "Se 4p": {"electrons_per_atom": 4.3, "centre_eV": -3.55, "lower_mark_eV": -5.6, "upper_mark_eV": -1.4}}, "states_at_the_fermi_level_per_eV_per_atom": 0.15, "mean_states_per_eV_per_atom_in_ranges_from_the_fermi_level": {"−1.5 to 0 eV": 0.43, "−0.3 to 0 eV": 0.13, "0 to 0.3 eV": 0.24, "0 to 1.5 eV": 0.53}, "shares_at_the_fermi_level_percent": {"Mo 4d": 44, "Se 4p": 44, "Ta 5d": 9, "the rest": 3}, "states_at_the_fermi_level_per_eV_per_atom_of_its_element": {"Ta 5d": 0.13, "Mo 4d": 0.31, "Se 4p": 0.1}}, "ground_state": {"method": "r²SCAN+rVV10", "program": "our DFT code", "energy_above_hull_meV_per_atom": 97, "magnetic_order": "none"}, "notes_on_the_results": {"notes": ["Part of Ta 5d lies far down, among the s bands, which pull its lower mark down to −9.9 eV, and can pull its centre too, which comes out at −3.93 eV, so neither is given as a value.", "Part of Mo 4d lies far down, among the s bands, which pull its lower mark down to −7.3 eV, so that isn't given as a value.", "Within 1.5 eV of the Fermi level the density of states, per eV and atom and averaged over about 0.1 eV, is highest (1.09) at +1.25 eV. It stays above half of that from +1.07 to +1.43 eV. Within 1.5 eV of the Fermi level it is lowest (0.12) at −0.15 eV."]}, "run_times": {"this_property": ["Our DFT code, r²SCAN+rVV10 single point with density of states (9 atoms, 605 k-points, 4,000-point k-mesh for the density of states): 66 s on 16 vCPUs (AMD EPYC)."]}}